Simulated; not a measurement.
{"formula": "HfZrO4", "space_group": "Cmmm", "property": "a dopant's or impurity's charge states, levels and formation energy", "of": {"defect": "B on Zr's site"}, "series": ["Guests on Zr's site in HfZrO4 (Cmmm)", "B on Zr's site in different crystals"], "results": {"r²SCAN": {"method": {"name": "r²SCAN supercell at one k-point, searched from several starting structures in PBEsol, corrected for its size, and set against HSE06's band edges, with the energies of the states that are stable or nearly so from a larger supercell of 144 atoms", "program": "VASP 6.6.1 for the supercells and the alignment of the band edges, and our DFT code for the host's permittivities, gap in HSE06 and competing phases, with our own scripts for the search, the relaxations and the size correction", "known_error": "As it's run here, 23 levels of single acceptors were 0.20 eV from measured ones on average, or 48% of their mean depth, and mostly too deep. It gave no value for 1 more, which may be the harder ones. The tests of the method as it's run here weren't blind: the calculation, and our rules for which values count, were refined after results on those cases had been seen, though nothing was fitted to them. With earlier builds and no larger supercell, a blind test missed our pass mark on 15 acceptors, whose depths were 0.20 eV from measured ones on average (75% of the mean depth), and mostly too large. Localised holes have come out as much as 0.8 eV too deep, which for Zn in Ga₂O₃ was 108% of the measured depth. Formation energies were checked only for 8 interstitial 3d metals in Si, and were 0.43 eV (16%) from measured ones on average, and mostly too low.", "formation_energies": "They are VASP's, all lowered by 0.01 eV, which is our DFT code's difference from it on single points at a charge of −1, each with its own elements. That is because VASP's PAW files here are lighter. At a charge of +3 the shifted energy still lies about 0.26 eV above our DFT code's."}, "values": {"host_band_gap_in_HSE06_eV": 5.3, "stable_charges": [3, 0, -1], "transition_levels": [{"charges": "+3/0", "rests_on": "the carrier's orbital in the distorted cell without it, which avoids self-interaction", "above_valence_band_eV": 0.89, "below_conduction_band_eV": 4.41}, {"charges": "0/-1", "rests_on": "the carrier's orbital in the distorted cell without it, which avoids self-interaction", "above_valence_band_eV": 1.02, "below_conduction_band_eV": 4.27, "kind": "hole localised at the defect"}], "formation_energy_with_fermi_level_at_valence_band_top_eV": {"+3": 4.94, "+2": 6.25, "0": 7.62, "-1": 8.64}, "formation_energy_with_fermi_level_in_mid_gap_eV": 5.99, "growth_for_these_energies": {"chemical_potentials_from_elements_at_0_K_eV": {"B": 0.0, "Zr": 0.0}}, "unpaired_electrons": {"+3": 0, "0": 1, "-1": 0}, "capture_of_a_carrier": {"charge_before": 0, "captures": "electron", "zero_phonon_line_eV": 4.27, "relaxation_energy_eV": 1.5, "mean_phonon_energy_meV": 56, "huang_rhys_factor": 26.6, "classical_barrier_to_nonradiative_capture_eV": 1.28, "emission_peak_if_radiative_eV": 2.77, "emission_width_at_300_K_eV": 0.77}, "further_charges_may_be_stable": true}, "bader_charges": {"method": "Bader's partition of r²SCAN's density in our DFT code, on VASP's structures and spins, in units of e. They are usually much smaller than formal charges.", "by_the_cell's_charge": {"+3": {"guest": 2.42, "atom_that_it_replaces": 2.72, "nearest_neighbours": [{"element": "O", "count": 3, "mean_charge": -1.53, "in_the_perfect_crystal": -1.36}]}, "−1": {"guest": 2.42, "atom_that_it_replaces": 2.72, "nearest_neighbours": [{"element": "O", "count": 3, "mean_charge": -1.54, "in_the_perfect_crystal": -1.36}]}}}, "second_code": {"method": "Our DFT code repeated the stable states in r²SCAN as single points on VASP's structures and spins, with its own PAW files and its own energies of the elements. It then searched each for a lower electronic state, with the spin free and the atoms held. The structures, the band edges, any change in a larger supercell and any hydrogen-like estimate are taken from the first calculation, so those aren't checked. For a localised carrier only the closed shell at its structure was repeated, since its energy is taken from that.", "levels_above_valence_band": {"(+3/0)": {"VASP_eV": 0.89, "dft_eV": 0.97, "difference_as_percent_of_the_gap": 1.5}, "(0/−1)": {"VASP_eV": 1.02, "dft_eV": 1.03, "difference_as_percent_of_the_gap": 0.2}}, "formation_energy_from_the_elements_in_mid_gap": {"VASP_eV": 6.01, "dft_eV": 5.99, "difference_as_percent": -0.2}, "search_by_charge": {"+3": "It found no state more than 0.05 eV lower.", "−1": "It found no state more than 0.05 eV lower."}}}, "HSE06": {"method": {"name": "HSE06 supercell at one k-point, with the atoms relaxed from where r²SCAN left them after a search in PBEsol, and corrected for its size, with r²SCAN's changes of energy in a larger supercell of 144 atoms", "program": "Our DFT code, after the semilocal runs in VASP 6.6.1, with our own scripts for the search, the relaxations and the size correction", "known_error": "As it's run here, 22 levels of single acceptors were 0.12 eV from measured ones on average, or 29% of their mean depth. It gave no value for 2 more, which may be the harder ones. The tests of the method as it's run here weren't blind: the calculation, and our rules for which values count, were refined after results on those cases had been seen, though nothing was fitted to them. It usually binds a localised hole less deeply than the study in r²SCAN does."}, "values": {"host_band_gap_eV": 5.36, "stable_charges": [3, -1], "transition_levels": [{"charges": "+3/-1", "above_valence_band_eV": 1.09, "below_conduction_band_eV": 4.27}], "further_charges_may_be_stable": true}}, "DD-RSH-CAM": {"method": {"name": "DD-RSH-CAM supercell at one k-point, with the atoms relaxed from where r²SCAN left them after a search in PBEsol, and corrected for its size, with r²SCAN's changes of energy in a larger supercell of 144 atoms", "program": "Our DFT code, after the semilocal runs in VASP 6.6.1, with our own scripts for the search, the relaxations and the size correction", "known_error": "As it's run here, 20 levels of single acceptors were 0.53 eV from measured ones on average, or 122% of their mean depth, and mostly too deep. We count that as a miss. It gave no value for 4 more, which may be the harder ones. The tests of the method as it's run here weren't blind: the calculation, and our rules for which values count, were refined after results on those cases had been seen, though nothing was fitted to them. Localised holes have come out over 1 eV too deep, which for Li in MgO is over 150% of the measured depth."}, "values": {"host_band_gap_eV": 6.52, "stable_charges": [3, 0, -1], "further_charges_may_be_stable": true, "transition_levels": [{"charges": "+3/0", "below_conduction_band_eV": 4.69}, {"charges": "0/-1", "above_valence_band_eV": 1.9, "below_conduction_band_eV": 4.63}], "capture_of_a_carrier": {"charge_before": 0, "captures": "electron", "zero_phonon_line_eV": 4.63, "relaxation_energy_eV": 1.86, "mean_phonon_energy_meV": 57, "huang_rhys_factor": 32.8, "classical_barrier_to_nonradiative_capture_eV": 1.03, "emission_peak_if_radiative_eV": 2.77, "emission_width_at_300_K_eV": 0.85}}}}, "formation_energy_from_the_elements_in_mid_gap": {"about": "The guest comes from its element at 0 K, and any atom that it replaces returns to its own, so no compound limits their chemical potentials. The Fermi level is in the middle of HSE06's gap, and each method has its own lowest charge there. The elements have r²SCAN's structures and magnetic orders in each method, but for weak moments and moves worth under 0.05 eV, and any change that r²SCAN found in a larger supercell is added in each. Unless it's noted otherwise, the r²SCAN and rev-vdW-DF2 values are VASP's, shifted by our DFT code's difference from it on single points in r²SCAN. The HSE06 value comes from the same code and supercells as its levels, with no dispersion forces. The rev-vdW-DF2 value comes from single points in VASP on r²SCAN's structures and spins, at each charge within 0.5 eV of the lowest in r²SCAN. HSE06's and rev-vdW-DF2's formation energies haven't been checked against measurements. HSE06's value rests on elemental Zr, and a hybrid is poorly suited to a metal with partly filled d bands.", "r²SCAN": {"program": "VASP, shifted towards our DFT code", "charge": -1, "energy_eV": 5.99}, "HSE06": {"program": "our DFT code", "charge": -1, "energy_eV": 5.9, "by_charge_with_fermi_level_at_valence_band_top_eV": {"+3": 4.21, "−1": 8.58}}, "rev-vdW-DF2": {"program": "VASP, shifted towards our DFT code", "charge": -1, "energy_eV": 5.58}, "agreement": {"on_the_sign": "they agree", "spread_eV": 0.41, "spread_as_percent_of_the_mean_size": 7}}, "explaining_quantities": {"about": "These are for the first supercell, and the charges that came out stable, except those whose energy is only an estimate. Each functional relaxes from the last one's structure, and stops once it's predicted to gain under 8 meV more (16 in r²SCAN, after its first step), so distances may be a few hundredths of an Å off its own minimum, or still the last one's. One k-point can split bonds that should be equal, by as much as 6% for a soft centre in a narrow gap, and so a splitting of that size doesn't show a real distortion. A guest's move off its site may be false too. Orbitals are Kohn–Sham ones at the supercell's one k-point, which misses the band edges, and count from that functional's own valence-band top with no correction for the cell's charge, so they aren't transition levels. The nearest atoms needn't all be bonded.", "host_band_edges_on_r²SCAN's_structure_with_the_mean_potentials_aligned": {"r²SCAN": {"valence_band_top_eV": 0.0, "conduction_band_bottom_eV": 4.17}, "HSE06": {"valence_band_top_eV": -0.7, "conduction_band_bottom_eV": 4.59}}, "host_static_permittivity_in_r²SCAN_principal_values": [27.3, 30.3, 32.2], "r²SCAN": {"moments_and_shares": "within VASP's atomic spheres", "nearest_atoms_of_the_replaced_atom_Å": {"O": [2.11, 2.11, 2.11, 2.11, 2.11, 2.11]}, "by_charge": {"+3": {"nearest_atoms_Å": {"O": [1.41, 1.44, 1.44, 2.14, 2.75, 2.81]}, "guest_off_its_site_Å": 1.11, "largest_move_of_a_host_atom_Å": 1.96, "the_cell's_moment_μB": 0, "highest_filled_orbital": {"eV": 0.23, "percent_on_the_guest": 0}, "lowest_empty_orbital": {"eV": 3.49, "percent_on_the_guest": 0}}, "0": {"nearest_atoms_Å": {"O": [1.41, 1.41, 2.67, 3.07], "Hf": [3.09]}, "guest_off_its_site_Å": 1.21, "largest_move_of_a_host_atom_Å": 0.45, "percent_of_the_trapped_carrier_on_the_guest": 0}, "-1": {"no_atom_moved_in_this_functional": true, "nearest_atoms_Å": {"O": [1.41, 1.42, 2.66], "Hf": [3.08, 3.09]}, "guest_off_its_site_Å": 1.22, "largest_move_of_a_host_atom_Å": 0.45, "the_cell's_moment_μB": 0, "highest_filled_orbital": {"eV": -0.09, "percent_on_the_guest": 0}, "lowest_empty_orbital": {"eV": 4.35, "percent_on_the_guest": 0}}}}, "HSE06": {"moments_and_shares": "Hirshfeld's and Voronoi's, in our DFT code", "nearest_atoms_of_the_replaced_atom_Å": {"O": [2.1, 2.1, 2.1, 2.1, 2.11, 2.11]}, "by_charge": {"+3": {"nearest_atoms_Å": {"O": [1.43, 1.43, 2.19, 2.74, 2.84]}, "guest_off_its_site_Å": 1.12, "largest_move_of_a_host_atom_Å": 1.98, "the_cell's_moment_μB": 0, "highest_filled_orbital": {"eV": 0.32, "percent_on_the_guest": 1}, "lowest_empty_orbital": {"eV": 4.93, "percent_on_the_guest": 0}}, "-1": {"nearest_atoms_Å": {"O": [1.41, 1.41, 2.66], "Hf": [3.09, 3.09]}, "guest_off_its_site_Å": 1.21, "largest_move_of_a_host_atom_Å": 0.45, "the_cell's_moment_μB": 0, "highest_filled_orbital": {"eV": -0.13, "percent_on_the_guest": 0}, "lowest_empty_orbital": {"eV": 5.5, "percent_on_the_guest": 0}}}}, "DD-RSH-CAM": {"moments_and_shares": "Hirshfeld's and Voronoi's, in our DFT code", "nearest_atoms_of_the_replaced_atom_Å": {"O": [2.09, 2.09, 2.09, 2.09, 2.11, 2.11]}, "by_charge": {"+3": {"nearest_atoms_Å": {"O": [1.39, 1.41, 1.42, 2.25, 2.71, 2.89]}, "guest_off_its_site_Å": 1.16, "largest_move_of_a_host_atom_Å": 2.02, "the_cell's_moment_μB": 0, "highest_filled_orbital": {"eV": 0.4, "percent_on_the_guest": 1}, "lowest_empty_orbital": {"eV": 6.1, "percent_on_the_guest": 0}}, "0": {"nearest_atoms_Å": {"O": [1.39, 2.66, 3.08], "Hf": [3.09]}, "guest_off_its_site_Å": 1.23, "largest_move_of_a_host_atom_Å": 0.47, "the_cell's_moment_μB": 1, "moment_on_the_guest_μB": 0.0, "highest_filled_orbital": {"eV": -0.13, "percent_on_the_guest": 0}, "lowest_empty_orbital": {"eV": 4.13, "percent_on_the_guest": 0}}, "-1": {"nearest_atoms_Å": {"O": [1.39, 2.66], "Hf": [3.1, 3.1]}, "guest_off_its_site_Å": 1.23, "largest_move_of_a_host_atom_Å": 0.46, "the_cell's_moment_μB": 0, "highest_filled_orbital": {"eV": -0.11, "percent_on_the_guest": 0}, "lowest_empty_orbital": {"eV": 6.68, "percent_on_the_guest": 0}}}}}, "structure": {"host": {"relaxed_in": "r²SCAN", "relaxed_by": "our DFT code", "cell": {"a": 6.855, "b": 6.871, "c": 3.238}, "sites": [["Hf", "2a", 0, 0, 0], ["Zr", "2c", 0.5, 0, 0.5], ["O", "4g", 0.3043, 0, 0], ["O", "4j", 0, 0.1935, 0.5]], "starting_structure": "a calculated one from the Materials Project"}, "defect_in_r²SCAN": {"supercell_vectors_Å": [[6.855, -6.871, 0.0], [-6.855, -6.871, 0.0], [0.0, 0.0, -9.715]], "the_16_nearest_atoms_from_the_guest_by_charge_Å": {"+3": [["O", -0.68, -1.23, 0.0], ["O", 0.42, 0.52, -1.28], ["O", 0.48, 0.47, 1.28], ["O", -1.61, 1.41, 0.14], ["O", 2.68, -0.6, -0.01], ["O", -2.15, 1.12, 1.42], ["O", -1.02, 2.76, 0.13], ["Hf", 2.58, 0.73, -1.59], ["Hf", 2.6, 0.72, 1.62], ["Hf", -0.83, -2.71, -1.63], ["Hf", -0.82, -2.71, 1.64], ["Zr", -0.79, 0.74, 3.13], ["O", 2.63, 2.05, 0.01], ["O", 1.25, -2.71, -1.6], ["O", 1.25, -2.71, 1.62], ["Zr", -0.56, 0.71, -3.35]], "0": [["O", -0.71, 1.21, 0.0], ["O", 0.4, -0.53, 1.24], ["O", 0.4, -0.53, -1.25], ["O", 2.6, 0.6, 0.0], ["O", -0.93, -2.93, 0.0], ["Hf", 2.53, -0.75, 1.6], ["Hf", 2.53, -0.75, -1.61], ["O", -2.4, -0.74, -1.85], ["O", -2.4, -0.74, 1.86], ["Hf", -0.9, 2.64, 1.65], ["Hf", -0.9, 2.64, -1.65], ["O", 2.54, -2.09, 0.0], ["O", 1.18, 2.67, 1.61], ["O", 1.18, 2.67, -1.61], ["Zr", -0.96, -0.79, -3.14], ["Zr", -0.96, -0.79, 3.15]], "-1": [["O", -0.72, 1.21, 0.0], ["O", 0.4, -0.53, 1.25], ["O", 0.4, -0.53, -1.25], ["O", 2.6, 0.57, 0.0], ["Hf", 2.52, -0.77, 1.6], ["Hf", 2.52, -0.77, -1.61], ["O", -2.41, -0.75, 1.87], ["O", -2.41, -0.75, -1.87], ["O", -0.94, -3.03, 0.0], ["Hf", -0.91, 2.65, 1.66], ["Hf", -0.91, 2.65, -1.66], ["O", 2.52, -2.11, 0.0], ["O", 1.17, 2.65, -1.6], ["O", 1.17, 2.65, 1.6], ["Zr", -0.96, -0.79, -3.15], ["Zr", -0.97, -0.79, 3.16]]}}}, "notes": {"on all the methods": ["Charges from +3 to −1 were calculated, in a supercell of 72 atoms whose images lie 9.7 Å apart. There, at one mean-value k-point, away from Γ, VASP relaxed 72 defect structures with PBEsol, and then, with r²SCAN, the best at each charge that the defect held. A relaxation stops, often at its first step in the second functional, once it is predicted to gain under 4 meV more in the first or 8 meV in the second (16 after its first step), and that gain is counted. One that runs out of steps may have up to 50 meV left. The size correction (after Kumagai and Oba) uses a static permittivity of 27 to 32 by axis. Of the structures in PBEsol, 36 began from random distortions, at charges of +3, +2 and −1, and 20 of these came to no usable end. Where PBEsol left other forms near the best there, the lowest few were relaxed in r²SCAN too. Last, seven in PBEsol began from the best structure of a nearby charge. That stage, with its finds carried to nearby charges, lowered the first supercell's own state by 0.13 eV at +2, 0.08 eV at +1 and 0.08 eV at 0.", "This B has no valence electron left to give once the defect's charge is −1, so at +3 the further holes are on the host's atoms.", "Only the nearest neighbours are listed, so longer bonds may be left out.", "Every value leaves out spin–orbit coupling, which in r²SCAN hardly changes the host's gap.", "The host was relaxed with its symmetry kept. On a coarser k-mesh that both codes took, VASP's gap with the supercell's PAW files differs from our DFT code's in HSE06 by −0.014 eV (−0.3%), and in DD-RSH-CAM by −0.007 eV (−0.1%).", "DD-RSH-CAM's share of exact exchange comes from the electronic permittivity in r²SCAN, and wasn't made self-consistent. Fitted to the screening in the random-phase approximation on r²SCAN's bands, its inverse range is 1.44 Å⁻¹.", "The search can still miss a lower structure. In 91 settled defects of a random sample, twelve further random starting structures at each charge that they held lowered the least energy at some Fermi level by over 0.1 eV in 11, in r²SCAN's first supercell. The median of those falls was 0.4 eV (17% of the gap), and the largest 1.9 eV. Counting unstable charges too, 27 of 424 states fell by over 0.1 eV. This record's values include no such further random structures.", "At a charge of +2, +1 and 0, the stage with random starts replaced the search's earlier state, for a gain of under 0.5 eV. That earlier state didn't go on to any larger supercell or hybrid, where it could be the lower. ", "To scale any error here, 0.1 eV is 1.9% of this crystal's gap in HSE06. The tests and other runs of ours that the methods' notes cite mostly used earlier builds of the programs."], "on r²SCAN": ["Aligned by the mean electrostatic potential, HSE06's valence-band top lies 0.70 eV below r²SCAN's, and its conduction-band bottom 0.42 eV above r²SCAN's, whose gap is 4.17 eV with the supercell's settings. Unless it is said below, a deep level stays put while those edges move, so its depth changes by that edge's shift.", "With r²SCAN, VASP also relaxed the states that are stable or nearly so in a larger supercell, of 144 atoms whose images lie 13.7 Å apart, and corrected them likewise. That changed their energies by +0.15 eV at +3, +0.21 eV at +2, +0.12 eV at +1, −0.15 eV at 0 with the hole trapped and −0.12 eV at −1. The results include those changes, while the structures and the relaxation that follows a capture are the first cell's. Any other charge takes the change of the nearest one that was repeated without a trapped carrier. Counting from the valence-band top, the first cell alone gave (+3/0) at 0.99 eV; (0/−1) at 0.99 eV. A still larger cell might move (+3/0) and the formation energy by up to as much again, either way.", "The level (+3/0) takes more than one electron at once (negative U), and there the charge +2 lies 0.42 eV higher and +1 lies 1.04 eV higher. At the level (0/−1) the hole is localised on a single O (one with 2 Hf neighbours). Its energy is taken from the orbital that it empties, in the distorted cell with that orbital filled, since r²SCAN would spread it out, and moves with the valence-band top from r²SCAN to HSE06.", "At a charge of −1, it has 3 O at 1.41 Å, where Zr had 6 O at 2.10 Å (of which 3 O are now 3.14 to 3.17 Å away), and lies 1.2 Å off the site. At a charge of +3, it has 4 O at 1.41 to 2.14 Å, where Zr had 6 O at 2.10 Å (of which 2 O are now 2.81 to 2.95 Å away), and lies 1.1 Å off the site, and one O atom has moved 2.0 Å off its site, and two O have formed a bond of 1.42 Å. At a charge of 0 the defect has the localised hole. 79% of its orbital is on one O. The O's 2 bonds to Hf, of 1.95 Å, lengthen by 0.20 Å. The O moves 0.21 Å relative to those neighbours.", "At a charge of 0 the defect can capture an electron from the conduction-band bottom, which frees 4.27 eV. The atoms then move, by 3.2 amu^½ Å in mass-weighted distance, and give 1.50 eV to phonons, so the emission peaks at 2.77 eV. Of that relaxation, 0.36 eV is the correction for the cell's size, mostly for the ions' polarisation beyond it. The motion and its forces are only those within the cell. By the forces that set off that motion, the phonons' mean energy is 56 meV, and so the Huang–Rhys factor is 27. That makes the band 0.69 eV wide at half its height in the cold, and 0.77 eV at 300 K. The two states' parabolas cross 1.3 eV up, which is the classical barrier to capture without light. Any error in HSE06's gap passes into these energies. Stiff modes rule the phonons' mean energy, so the Huang–Rhys factor is a lower bound. The electron is taken from its band's edge, though by this method it first traps itself in this crystal, by 0.37 eV, which would lower the zero-phonon line by as much. In our tests of an earlier version of this method in GaN, emission peaks were 0.15 to 0.9 eV too low, or 4 to 26% of its gap.", "By this method a hole also traps itself in the perfect crystal, by 0.34 eV, so no more than the rest of its depth binds it to the defect.", "With the Fermi level at the valence-band top, the formation energy is 7.76 eV at a charge of +1. By these runs that charge is never stable.", "HSE06 often makes so wide a gap too narrow, by a few tenths of an eV or, in the widest, by over 2 eV, so levels may lie further from one edge or both than is given, and one just inside the true gap may be missed. The edges' error also passes into the formation energies of charged states, and of those with a shallow or localised carrier.", "The search didn't go past a charge of +3, at which two O are bonded to each other. Such a state can often take a further hole, so a higher charge may be stable.", "At a charge of +3, some of the holes are in a bond between the host's own O atoms. In r²SCAN the lowest such bond that we found in the perfect crystal, calculated likewise, has its own level (+2/0) 0.01 eV above the valence-band top. To move two of the defect's holes into one far away would cost 2.80 eV at +3. The perfect crystal wasn't tried with several such bonds, which may attract each other, so a level at which a second one forms may still be the host's.", "The formation energies count from the elements at 0 K, and not from a real growth, since a compound that limits that is held out so that predictions can be checked on it. So they don't tell how readily the defect forms, and may be below zero.", "Between the charges +3 and −1 this B's Bader charge changes by only 0.01 e, so the carriers that make that difference probably lie mostly on the host's atoms."], "on HSE06": ["Our DFT code then relaxed the perfect cell and six of the defect's structures in HSE06, on the same lattice. The perfect cell's atoms moved by up to 0.01 Å, which gained 0.09 eV, and the defect's structures were given the same moves beforehand. The valence-band top and the gap of 5.36 eV are HSE06's by our DFT code for the crystal's own cell, whose atoms were relaxed likewise, but on a k-mesh and with its symmetry kept. That widened the gap by 0.06 eV.", "At each structure's end our DFT code searched for a lower electronic state, with the net spin free. The atoms were held in that search, so it can miss a state that is lower only once they have moved. For the states that count it found none more than 0.03 eV lower.", "With r²SCAN, VASP also relaxed the states that are stable or nearly so in a larger supercell, of 144 atoms whose images lie 13.7 Å apart, and corrected them likewise. That changed their energies by +0.15 eV at +3, +0.21 eV at +2, +0.12 eV at +1, −0.15 eV at 0 and −0.12 eV at −1. HSE06 wasn't run in that cell, and its energies at those charges are given the same changes. A still larger cell might move a level by up to as much again, either way. Any other charge takes the change of the nearest one that was repeated without a trapped carrier. Where its own hole is spread and not trapped, that state takes the change of the one without it.", "As the Fermi level rises through the gap, the defect's charge goes from +3 to −1. (+3/−1) lies 1.09 eV above the valence-band top and 4.27 eV below the conduction-band bottom. It takes more than one electron at once (negative U), and there the charge +2 lies 0.24 eV higher, +1 lies 0.98 eV higher and 0 lies 0.24 eV higher.", "Counting from the valence-band top, the study from r²SCAN's energies, in HSE06's gap of 5.30 eV on r²SCAN's structure, has (+3/0) at 0.89 eV; (0/−1) at 1.03 eV. That study's energy at a charge of 0 isn't plain r²SCAN's, whose self-interaction tends to spread a carrier. The trapped hole's energy is taken from its orbital, as calculated in the same structure without that carrier.", "At a charge of −1, it has 3 O at 1.40 Å, where Zr had 6 O at 2.10 Å (of which 3 O are now 3.13 to 3.16 Å away), and lies 1.2 Å off the site. At a charge of +3, it has 4 O at 1.40 to 2.19 Å, where Zr had 6 O at 2.10 Å (of which 2 O are now 2.84 to 2.94 Å away), and lies 1.1 Å off the site, and one O atom has moved 2.0 Å off its site, and two O have formed a bond of 1.41 Å.", "The defect's own relaxation in HSE06 gained 0.06 eV at +3, 0.21 eV at +2, 0.02 eV at +1, 0.01 eV at 0 and 0.01 eV at −1. With self-interaction taken out, the study in r²SCAN traps a hole 1.03 eV from the valence-band top, at a charge of 0. Methods can differ by half an eV or more on such a carrier, even on one structure.", "The following capture's numbers are only for information, and aren't settled, since one of its two states isn't counted as stable. At a charge of 0 the defect can capture an electron from the conduction-band bottom, which frees 4.50 eV. Of that relaxation, 0.40 eV is the correction for the cell's size, mostly for the ions' polarisation beyond it. The motion and its forces are only those within the cell. By the forces that set off that motion, the phonons' mean energy is 55 meV, and so the Huang–Rhys factor is 33. That makes the band 0.75 eV wide at half its height in the cold, and 0.84 eV at 300 K. The two states' parabolas cross 0.98 eV up, which is the classical barrier to capture without light. Any error in HSE06's gap passes into these energies. This capture is at the level (0/−1), 0.85 eV above the valence-band top and 4.50 eV below the conduction-band bottom. That isn't among the levels above, since the state at a charge of 0 misses being stable by 0.24 eV where it comes nearest. In that state, with one unpaired electron and 86% of the atoms' spin on one O, it has 3 O at 1.40 Å, where Zr had 6 O at 2.10 Å (of which 3 O are now 3.06 to 3.12 Å away), and lies 1.2 Å off the site.", "HSE06 often makes so wide a gap too narrow, by a few tenths of an eV or, in the widest, by over 2 eV, so levels may lie further from one edge or both than is given, and one just inside the true gap may be missed.", "The search didn't go past a charge of +3, at which two O are bonded to each other. Such a state can often take a further hole, so a higher charge may be stable.", "At a charge of +3, some of the holes are in a bond between the host's own O atoms. In HSE06 the lowest such bond that we found in the perfect crystal, calculated likewise, has its own level (+2/0) 0.17 eV above the valence-band top. To move two of the defect's holes into one far away would cost 2.81 eV at +3. The perfect crystal wasn't tried with several such bonds, which may attract each other, so a level at which a second one forms may still be the host's."], "on DD-RSH-CAM": ["Our DFT code then relaxed the perfect cell and six of the defect's structures in DD-RSH-CAM, on the same lattice. The perfect cell's atoms moved by up to 0.02 Å, which gained 0.13 eV, and the defect's structures were given the same moves beforehand. The valence-band top and the gap of 6.52 eV are DD-RSH-CAM's by our DFT code for the crystal's own cell, whose atoms were relaxed likewise, but on a k-mesh and with its symmetry kept. That widened the gap by 0.09 eV. DD-RSH-CAM's share of exact exchange falls from 100% at short range to 22% at long range, which is the inverse of the crystal's electronic permittivity, and is half way between at 0.3 Å. Where a band edge is made of d levels whose shell isn't full, DD-RSH-CAM's gap can be far too wide: by 1 to 3 eV in the monoxides from MnO to NiO (Liu et al., 2020, J. Phys.: Condens. Matter 32, 015502). In our tests it is 0.7 eV too wide in TiO₂, whose shell is empty, and in LiCoO₂, whose cobalt has no moment, it is 6.5 eV where HSE06 gives 4.2.", "At each structure's end our DFT code searched for a lower electronic state, with the net spin free. The atoms were held in that search, so it can miss a state that is lower only once they have moved. For the states that count it found none more than 0.03 eV lower.", "With r²SCAN, VASP also relaxed the states that are stable or nearly so in a larger supercell, of 144 atoms whose images lie 13.7 Å apart, and corrected them likewise. That changed their energies by +0.15 eV at +3, +0.21 eV at +2, +0.12 eV at +1, −0.15 eV at 0 and −0.12 eV at −1. DD-RSH-CAM wasn't run in that cell, and its energies at those charges are given the same changes. A still larger cell might move a level by up to as much again, either way. Any other charge takes the change of the nearest one that was repeated without a trapped carrier. Where its own hole is spread and not trapped, that state takes the change of the one without it.", "It takes more than one electron at once (negative U), and there the charge +2 lies 0.08 eV higher and +1 lies 1.14 eV higher. (0/−1) lies 1.90 eV above the valence-band top and 4.63 eV below the conduction-band bottom.", "Counting from the valence-band top, the study from r²SCAN's energies, in HSE06's gap of 5.3 eV, has (+3/0) at 0.89 eV; (0/−1) at 1.03 eV. That puts (+3/0) 4.41 eV and (0/−1) 4.27 eV below HSE06's conduction-band bottom. That study's energy at a charge of 0 isn't plain r²SCAN's, whose self-interaction tends to spread a carrier. The trapped hole's energy is taken from its orbital, as calculated in the same structure without that carrier.", "At a charge of −1, it has 3 O at 1.40 Å, where Zr had 6 O at 2.09 Å (of which 3 O are now 3.17 to 3.21 Å away), and lies 1.2 Å off the site. At a charge of 0, with one unpaired electron and 89% of the atoms' spin on one O, it has 3 O at 1.40 Å, where Zr had 6 O at 2.09 Å (of which 3 O are now 3.08 to 3.16 Å away), and lies 1.2 Å off the site. At a charge of +3, it has 4 O at 1.39 to 2.25 Å, where Zr had 6 O at 2.09 Å (of which 2 O are now 2.89 to 2.99 Å away), and lies 1.2 Å off the site, and one O atom has moved 2.0 Å off its site, and two O have formed a bond of 1.38 Å.", "The defect's own relaxation in DD-RSH-CAM gained 0.16 eV at +3, 0.42 eV at +2, 0.06 eV at +1, 0.05 eV at 0 and 0.05 eV at −1. With self-interaction taken out, the study in r²SCAN traps a hole 1.03 eV from the valence-band top, at a charge of 0. Methods can differ by half an eV or more on such a carrier, even on one structure.", "At a charge of 0 the defect can capture an electron from the conduction-band bottom, which frees 4.63 eV. The atoms then move, by 3.4 amu^½ Å in mass-weighted distance, and give 1.86 eV to phonons, so the emission peaks at 2.77 eV. Of that relaxation, 0.39 eV is the correction for the cell's size, mostly for the ions' polarisation beyond it. The motion and its forces are only those within the cell. By the forces that set off that motion, the phonons' mean energy is 57 meV, and so the Huang–Rhys factor is 33. That makes the band 0.76 eV wide at half its height in the cold, and 0.85 eV at 300 K. The two states' parabolas cross 1.0 eV up, which is the classical barrier to capture without light. Any error in DD-RSH-CAM's gap passes into these energies. Stiff modes rule the phonons' mean energy, so the Huang–Rhys factor is a lower bound. This hybrid's light, as it's calculated here, wasn't checked against measurement.", "The search can miss holes that are trapped on separate anions, and the hybrid was given a further start for them only where its notes say so, on one choice of atoms. So a state with several holes may lie lower than any here, by some tenths of an eV or more, which would move or add levels on the valence band's side.", "At a charge of +3, some of the holes are in a bond between the host's own O atoms. In DD-RSH-CAM the lowest such bond that we found in the perfect crystal, calculated likewise, has its own level (+2/0) 0.93 eV above the valence-band top. To move two of the defect's holes into one far away would cost 2.93 eV at +3. The perfect crystal wasn't tried with several such bonds, which may attract each other, so a level at which a second one forms may still be the host's."]}, "run_times": ["HSE06 single point, with a search for lower states, in our DFT code, 2 runs (72 atoms): 315 to 1,116 s each on 8 vCPUs (Intel Xeon).", "HSE06 relaxation, with a search for lower states, in our DFT code, 7 runs (72 atoms): 768 to 5,446 s each on 8 vCPUs (Intel Xeon).", "HSE06 band edges of the host in our DFT code (6 atoms): 9 s on 16 vCPUs (AMD EPYC).", "HSE06 relaxation of the host's own cell in our DFT code (6 atoms): 38 s on 8 vCPUs (Intel Xeon).", "HSE06 band edges of the host in our DFT code (6 atoms): 15 s on 8 vCPUs (AMD EPYC).", "DD-RSH-CAM single point, with a search for lower states, in our DFT code, 2 runs (72 atoms): 336 to 1,884 s each on 8 vCPUs (AMD EPYC, Intel Xeon).", "DD-RSH-CAM relaxation, with a search for lower states, in our DFT code, 7 runs (72 atoms): 1,367 to 9,440 s each on 8 vCPUs (Intel Xeon).", "DD-RSH-CAM band edges of the host in our DFT code (6 atoms): 15 s on 16 vCPUs (AMD EPYC).", "DD-RSH-CAM relaxation of the host's own cell in our DFT code (6 atoms): 37 s on 8 vCPUs (AMD EPYC).", "DD-RSH-CAM band edges of the host in our DFT code (6 atoms): 45 s on 8 vCPUs (Intel Xeon).", "HSE06 single point of a reference in our DFT code, 2 runs (2 to 12 atoms): 20 to 41 s each on 8 vCPUs (AMD EPYC).", "r²SCAN single point, with a search for lower states, in our DFT code, 4 runs (72 atoms): 52 to 168 s each on 8 vCPUs (AMD EPYC, Intel Xeon).", "r²SCAN single point of a reference in our DFT code, 2 runs (2 to 12 atoms): 4 to 8 s each on 8 vCPUs (AMD EPYC)."]}